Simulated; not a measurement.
{"formula": "Ba8GaSn2", "space_group": "C2/m", "property": "a calculation that gave no result", "of": {"calculation": "a Mössbauer calculation", "settings": {"element": "Sn"}}, "method": {"name": "a Mössbauer calculation, for the crystal as relaxed in r²SCAN", "program": "dft"}, "caution": "The crystal's structure or ground state is in some doubt; see the notes after the results.", "structure": {"cell": {"a": 21.67, "b": 5.911, "c": 8.092, "beta": 103.97}, "sites": [["Ba", "4i", 0.0925, 0, 0.4372], ["Ba", "4i", 0.1585, 0, 0.9542], ["Ba", "4i", 0.2902, 0, 0.6962], ["Ba", "4i", 0.4699, 0, 0.1993], ["Ga", "2a", 0, 0, 0], ["Sn", "4i", 0.3087, 0, 0.2786]], "relaxed_in": "r²SCAN", "starting_structure": "a calculated one from the Alexandria database"}, "ground_state": {"method": "r²SCAN", "program": "dft", "energy_above_hull_meV_per_atom": 33, "magnetic_order": "antiferromagnetic"}, "notes_on_the_results": {"notes": ["The electrons settled in another state when they were calculated again.", "The remaining notes are on the crystal's structure and ground state.", "DFT often gives a metal weak moments that the real one lacks, so this one's may not be real."]}, "run_times": {"this_calculation": ["r²SCAN single point with electric field gradients, 2 runs (22 atoms, 192 k-points, spin-polarised): 14 to 15 min each on 16 vCPUs (AMD EPYC)."]}}